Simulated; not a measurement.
{"formula": "Sc8Te3", "space_group": "C2/m", "property": "surface energy and work function", "of": {"face": "(0 0 1)", "terminations": ["half a plane of Te, with 2 Sc at 0.10 Å beneath it as cut", "half a plane of Te, with Sc at 0.64 Å and ScTe at 1.66 Å beneath it as cut"]}, "method": {"name": "r²SCAN on a slab", "program": "dft", "known_error": "In our r²SCAN tests on four faces of Fe and Ni, work functions were 0.25 to 1.0 eV too low, and Fe's mean surface energy matched measurement; other magnets' are untested."}, "notes": ["Those differ slightly, which adds to the error of any difference between the runs, and can by itself fail a check.", "The slab was started in the crystal's magnetic order, and no other was tried at the face.", "The surface stress is rough: in our test on one face of a metal, it went from 0.8 to 1.9 N/m with the mesh and the thickness.", "The cut leaves half of one plane on each side, and a face that ends in a whole plane can have very different values.", "The cut breaks 23.2 Sc–Te (2.91 to 3.06 Å) and 8.9 Sc–Sc (3.74 to 3.80 Å) bonds per nm², for the two new faces together.", "The slab's two sides differ, so its energy and stress are their means, and any pair of numbers is in the order of the terminations.", "The slab is bare and stoichiometric. A learned potential (PET-OMat) chose its cut and starting positions, from which r²SCAN relaxed it, with its middle held. A reconstruction may have been missed, and no other thickness was tried.", "The values leave out spin–orbit coupling."], "caution": "The crystal's structure or ground state is in some doubt; see the notes after the results.", "structure": {"cell": {"a": 29.044, "b": 3.86, "c": 22.417, "beta": 122.62}, "sites": [["Sc", "4i", 0.0073, 0, 0.4124], ["Sc", "4i", 0.0116, 0, 0.932], ["Sc", "4i", 0.0619, 0, 0.7846], ["Sc", "4i", 0.1509, 0, 0.69], ["Sc", "4i", 0.1676, 0, 0.348], ["Sc", "4i", 0.2017, 0, 0.9709], ["Sc", "4i", 0.2392, 0, 0.5424], ["Sc", "4i", 0.2773, 0, 0.8972], ["Sc", "4i", 0.288, 0, 0.3668], ["Sc", "4i", 0.3023, 0, 0.7453], ["Sc", "4i", 0.3282, 0, 0.1545], ["Sc", "4i", 0.3664, 0, 0.5627], ["Sc", "4i", 0.4077, 0, 0.0888], ["Sc", "4i", 0.426, 0, 0.9312], ["Sc", "4i", 0.4373, 0, 0.4466], ["Sc", "4i", 0.4602, 0, 0.785], ["Te", "4i", 0.0562, 0, 0.3267], ["Te", "4i", 0.1048, 0, 0.1868], ["Te", "4i", 0.1303, 0, 0.5377], ["Te", "4i", 0.1308, 0, 0.0301], ["Te", "4i", 0.2595, 0, 0.2207], ["Te", "4i", 0.4251, 0, 0.3069]], "relaxed_in": "r²SCAN", "starting_structure": "a calculated one from the Materials Project", "slab": {"atoms": 88, "thickness_A": 18.9, "surface_cell": {"a": 7.72, "b": 14.65, "gamma": 97.6}}}, "values": {"mean_surface_energy_J_per_m2": 0.96, "work_function_eV": [3.65, 3.63], "mean_tensile_surface_stress_averaged_over_directions_N_per_m": 0.5, "outer_atoms_move_out_from_slab_middle_A": [{"Te": 0.1}, {"Te": 0.18}]}, "ground_state": {"method": "r²SCAN", "program": "dft", "energy_above_hull_meV_per_atom": 0, "magnetic_order": "ferrimagnetic", "kind_of_order_is_decided_in_this_method": false}, "notes_on_the_results": {"notes": ["Another cut of this face gives 0.94 J/m², as the mean of its two sides.", "The remaining notes are on the crystal's structure and ground state.", "The magnetic order is undecided, since the lowest states are too close to rank with confidence. DFT often gives a metal weak moments that the real one lacks, so this one's may not be real."]}, "run_times": {"this_property": ["The learned potential PET-OMat, first guess at the structure, which DFT may not use (44 atoms): 12 s on 4 vCPUs (Intel Xeon).", "The learned potential PET-OMat, screening and relaxations of candidate slabs, 3 runs (at most 96 atoms): from 2.1 min (1 face) to 7.5 min (10 faces) on 16 vCPUs, summing to 12 min.", "r²SCAN relaxation in a fixed cell, 5 runs (44 atoms, spin-polarised, cell with vacuum, 5 steps): from 9.5 min (20 k-points) to 21 min (30 k-points) on 16 vCPUs (AMD EPYC), summing to 63 min.", "r²SCAN relaxation in a fixed cell (88 atoms, 15 k-points, spin-polarised, cell with vacuum, 11 steps): 70 min on 32 vCPUs (AMD EPYC).", "r²SCAN single point, with its SCF unconverged (44 atoms, 56 k-points, spin-polarised, cell with vacuum): 3.1 h on 16 vCPUs (AMD EPYC).", "r²SCAN single point (44 atoms, 56 k-points, spin-polarised, cell with vacuum): 2.9 h on 32 vCPUs (Intel Xeon).", "r²SCAN single point, 7 runs (44 atoms, spin-polarised): from 8.9 min (42 k-points, cell with vacuum) to 20 min (224 k-points) on 16 vCPUs (AMD EPYC), summing to 95 min.", "r²SCAN single point, 2 runs (88 atoms, spin-polarised): 16 min (112 k-points) and 28 min (28 k-points, cell with vacuum) on 32 vCPUs.", "Together these used 248 vCPU-hours.", "These runs were for 6 cuts of its faces together."]}}